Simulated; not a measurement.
{"formula": "Cs3GaTe4", "space_group": "Imm2", "property": "Bader charges", "method": {"name": "r²SCAN+rVV10, with Bader's analysis of the density", "program": "our DFT code", "known_error": "In our tests on over 100 crystals, our DFT code's and VASP's mean charges of an element differed by 0.01 e in the median, and by about 0.3 e at most, in perchlorates, where our DFT code's match a calculation with all the electrons."}, "notes": ["Sites are numbered by element in the order of the structure's list, and are given only where an element's atoms differ by 0.05 e or more.", "A Bader charge is not an oxidation state: in a salt it's usually smaller, and in an alloy it also counts how the atoms share the space.", "Our own script averages the atoms' charges, and gives any maximum of the density on a bond between two like atoms of a non-metal or metalloid to those atoms.", "Electrons between the atoms, as in an electride, count as an atom's unless the density has a maximum there.", "The values leave out spin–orbit coupling."], "values": {"mean_charges_e": {"Cs": 0.78, "Ga": 0.65, "Te": -0.74}, "charges_of_unlike_sites_e": {"Te1": -0.5, "Te2": -0.99}, "mean_basin_volumes_Å3": {"Cs": 42.2, "Ga": 17.3, "Te": 53.7}}, "structure": {"cell": {"a": 6.172, "b": 15.965, "c": 7.682}, "sites": [["Cs", "2a", 0, 0, 0], ["Cs", "4d", 0, 0.2845, 0.1138], ["Ga", "2b", 0, 0.5, 0.7616], ["Te", "4c", 0.2359, 0, 0.5423], ["Te", "4d", 0, 0.3587, 0.603]], "relaxed_in": "r²SCAN+rVV10", "starting_structure": "a calculated one from the Alexandria database"}, "ground_state": {"method": "r²SCAN+rVV10", "program": "our DFT code", "energy_above_hull_meV_per_atom": 97, "magnetic_order": "none"}, "notes_on_the_results": {"notes": ["The basins leave out 5% of the cell, where the density is under 0.001 electrons per bohr³."]}, "run_times": {"this_property": ["Our DFT code, r²SCAN+rVV10 single point with Bader charges (8 atoms, 240 k-points): 30 s on 16 vCPUs (Intel Xeon)."]}}